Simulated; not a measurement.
{"formula": "Ba2Zn3GaGe4", "space_group": "P-4m2", "property": "Bader charges", "method": {"name": "r²SCAN, with Bader's analysis of the density", "program": "our DFT code", "known_error": "In our tests on over 100 crystals, our DFT code's and VASP's mean charges of an element differed by 0.01 e in the median, and by about 0.3 e at most, in perchlorates, where our DFT code's match a calculation with all the electrons."}, "notes": ["Sites are numbered by element in the order of the structure's list, and are given only where an element's atoms differ by 0.05 e or more.", "A Bader charge is not an oxidation state: in a salt it's usually smaller, and in an alloy it also counts how the atoms share the space.", "Our own script averages the atoms' charges, and gives any maximum of the density on a bond between two like atoms of a non-metal or metalloid to those atoms.", "Electrons between the atoms, as in an electride, count as an atom's unless the density has a maximum there."], "values": {"mean_charges_e": {"Ba": 1.25, "Zn": 0.09, "Ga": 0.11, "Ge": -0.71}, "charges_of_unlike_sites_e": {"Zn1": 0.13, "Zn2": 0.06, "Ge1": -0.57, "Ge2": -0.57, "Ge3": -0.86}, "mean_basin_volumes_Å3": {"Ba": 25.6, "Zn": 16.9, "Ga": 18.9, "Ge": 24.5}}, "structure": {"cell": {"a": 4.547, "c": 10.573}, "sites": [["Ba", "2g", 0, 0.5, 0.2508], ["Zn", "1a", 0, 0, 0], ["Zn", "2g", 0, 0.5, 0.6251], ["Ga", "1b", 0.5, 0.5, 0], ["Ge", "1c", 0.5, 0.5, 0.5], ["Ge", "1d", 0, 0, 0.5], ["Ge", "2g", 0, 0.5, 0.8696]], "relaxed_in": "r²SCAN", "starting_structure": "a calculated one from the Alexandria database"}, "ground_state": {"method": "r²SCAN", "program": "our DFT code", "energy_above_hull_meV_per_atom": 20, "magnetic_order": "none"}, "run_times": {"this_property": ["Our DFT code, r²SCAN single point with Bader charges (10 atoms, 384 k-points): 47 s on 4 vCPUs (AMD EPYC)."]}}